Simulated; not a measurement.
{"property": "adsorption energy beyond DFT", "adsorbate": "NH2", "adsorbate_name": "amino radical", "adsorbate_formula": "H2N", "surface": "bare TiN(100)", "series": ["Adsorption of NHx on bare TiN(100), changing the number of H", "Adsorption of the radicals CH3, NH2, OH and F on bare TiN(100), changing the element", "Adsorption of NH2 on the bare (100) faces of cubic nitrides and carbides, changing the compound", "Adsorption of NH2 on the metals, nitrides and oxides that meet in selective deposition, changing the surface"], "definition": "The energy of the slab with one adsorbate, less those of the relaxed clean slab and the free adsorbate, so that a negative one means binding. It has no zero-point, thermal or spin–orbit term.", "slab": "The slab was cut from the bulk crystal, with 4 atomic layers. The lowest 2 are held at the bulk's places. Its cell has 52 Ti and 52 N, and one adsorbate on one side, which is 0.86 per nm².", "structures": "A value beyond DFT is from single points on r²SCAN+rVV10's lattice and structures, and not at its own minimum. The structure with the adsorbate is the lowest found in which it stays whole, from poses that learned potentials proposed. Its N is bonded to 1 Ti of the surface.", "methods": {"RPA": "Exact exchange and the RPA's correlation on PBEsol's orbitals, with PAW, cutoffs of 570 eV for the orbitals and 200 eV for the response, and the DFT code's own corrections for that cutoff and for the mesh. It takes the whole slab, without spin, in a cell 22 Å high, with a shifted 2×2 mesh, and the free adsorbate in a box, spin-polarised, with 1 unpaired electron. The slab has Fermi–Dirac smearing of 0.1 eV.", "the functionals": "Plane-wave PAW DFT, with a dipole correction and Gaussian smearing of 0.2 eV, extrapolated to none. r²SCAN+rVV10 relaxed the slabs at a cutoff of 570 eV with a shifted 2×2 mesh, and their energies are single points with a Γ-centred 3×3 mesh. rev-vdW-DF2, vdW-DF2 and RPBE each relaxed the lowest structure and its references again, with no search of its own (so a looser form may be lower in it) and with the slab scaled to its own lattice, at 510 eV (570 for vdW-DF2). The free adsorbate is in a box, at Γ with 0.01 eV of smearing. The DFT code's cutoffs are the middle of a smooth edge, and its single points have its search for lower electronic states. The slab's runs have no spin, and that with the adsorbate was tested for a magnetic state."}, "known_errors": {"beyond DFT": "This sort of face and adsorbate is unchecked against measurements. In tests of convergence alone, a finer mesh or a higher response cutoff moved the RPA by 0.01 eV (1%) on average.", "the functionals": "Against 5 measured energies of small molecules on RuO₂, IrO₂ and TiN, r²SCAN+rVV10 failed our check. It missed them by 0.47 eV on average (41% of their mean), mostly binding too strongly. The other methods' errors in the energies were 31% in rev-vdW-DF2, 17% in vdW-DF2 and 36% in RPBE. Against the RPA on its own structures, on Cu, Ru, Mo and TiN, r²SCAN+rVV10 bound molecules more strongly by 0.42 eV on average (44%, in 38 cases), and atoms and radicals by 0.45 eV (12%, in 17). rev-vdW-DF2 did so by 21% and 13%. In 70 random cases, two searches that were at least as thorough as this one differed by over 0.05 eV in five (by up to 1.2 eV, or about 50%), and in a sixth only one of them found a minimum with the molecule whole. So a lower structure is missed in a few per cent or more. In 25 cases, 1.3 to 2 times the area moved the energy by 0.02 eV on average (1%), and 0.19 at most. On ten metallic faces two more held layers moved CO's and O's energies by 0.06 eV on average (2%), and by 0.13 at most. "}, "adsorption_energy_eV": {"RPA": -2.66, "r²SCAN+rVV10": -2.96, "rev-vdW-DF2": -2.93, "vdW-DF2": -2.85, "RPBE": -2.48}, "agreement": "All the methods agree on the sign.", "structure": {"about": "In Å, from the slab's nearest atom, with z along the outward normal.", "cell_ang": [[10.77, 0.0, 0.0], [0.0, 10.77, 0.0], [0.0, 0.0, 23.0]], "adsorbate": ["N 0.00 0.00 1.94", "H 0.16 -0.81 2.53", "H -0.16 0.81 2.53"], "nearest_atoms_of_the_slab": ["Ti 0.00 0.00 0.00", "N 0.42 -2.07 -0.20", "N -0.41 2.07 -0.20", "N -2.09 -0.42 -0.26", "N 2.09 0.42 -0.26", "Ti -1.66 -2.48 -0.35", "Ti 2.49 -1.65 -0.35", "Ti -2.48 1.65 -0.35", "Ti 1.66 2.48 -0.35", "N 0.00 0.00 -2.31"]}, "run_times": ["the RPA on PBEsol's orbitals, in the DFT code (107 atoms): 216 s on one H200.", "the RPA on PBEsol's orbitals, in the DFT code (104 atoms): 227 s on one H100.", "the RPA on PBEsol's orbitals, for the free adsorbate, in the DFT code (3 atoms): 16 s on one H100."]}